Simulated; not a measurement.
{"formula": "Tl2MnSnCl6", "space_group": "R-3", "property": "band gap", "method": {"name": "HSE06, without phonons or spin–orbit coupling, but for the values that name the coupling", "program": "dft", "known_error": "In our tests on 44 magnetic insulators of 3d metals, HSE06 missed the measured gap, mostly an edge of absorption, by 0.7 eV on average, and was usually too wide."}, "notes": ["Whether the gap is direct is judged in the zone of the magnetic cell, which is twice as large as the crystal's primitive cell and folds its bands.", "Excitations within a partly filled d shell can absorb light far below this gap.", "That is with the moments along c, and is only an estimate, since a magnet's band edges may be other states in the two methods.", "The remaining notes are on the crystal's structure and ground state.", "r²SCAN+U+rVV10 can choose the wrong magnetic order, or give one to a crystal that really has none."], "structure": {"cell": {"a": 7.49, "c": 17.22}, "sites": [["Tl", "6c", 0, 0, 0.2401], ["Mn", "3a", 0, 0, 0], ["Sn", "3b", 0, 0, 0.5], ["Cl", "18f", 0.0263, 0.437, 0.7499]], "relaxed_in": "r²SCAN+U+rVV10 (U = 1.7 eV on Mn)", "starting_structure": "a calculated one from the Alexandria database"}, "values": {"band_gap_eV": 3.32, "gap_type": "indirect", "least_direct_gap_eV": 3.43, "band_gap_with_spin_orbit_eV": 3.19, "sizes_of_the_largest_moments_within_atomic_spheres_μB": {"Mn": 4.47}}, "ground_state": {"method": "r²SCAN+U+rVV10", "program": "dft", "energy_above_hull_meV_per_atom": 42, "band_gap_eV": 2.76, "band_gap_with_spin_orbit_eV": 2.63, "magnetic_order": "antiferromagnetic"}, "notes_on_the_results": {"notes": ["The gap with spin–orbit coupling is HSE06's, less the 0.13 eV that the coupling takes from the gap in r²SCAN+U+rVV10 on this structure."]}, "run_times": {"this_property": ["HSE06 single point with band energies (20 atoms, 18 k-points, bands at 6 k-points, spin-polarised): 39 s on 32 vCPUs (Intel Xeon)."]}}